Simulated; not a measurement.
{"formula": "MnRhSnO6", "space_group": "P4_2nm", "property": "relaxed structure and formation energy", "method": {"name": "r²SCAN+U (U = 1.7 eV on Mn)", "program": "dft", "known_error": "On oxides and halides with a U in our tests, it missed measured formation enthalpies by 0.03 eV per atom and volumes by 1% on average. Its competing phases and elements may have used one too. Put on one zero, their energies agreed within 0.13 meV per atom in nine of ten, but about one magnetic run in fifty ended in another state."}, "notes": ["A learned potential took the relaxation's first steps, and DFT finished it. No distortion of lower symmetry was looked for, except any that an order of spins or orbitals brings, so the crystal may be unstable against one.", "The values with spin–orbit coupling rest on a further run, with no atom moved and the spins started along c. All the others leave it out.", "The hull is built from a list of measured and predicted phases of these elements, in the same method. Most of those were relaxed by a learned potential and then loosely by DFT, which in a few left the potential's cell as it was.", "The energies of the metals with a U, and of O₂, F₂ and Cl₂, each have a shift that is fitted to measured formation enthalpies.", "A label such as O1 counts that element's sites, in the structure's order.", "Our list of phases has no other structure of this formula, so none was compared.", "The magnetic orders were compared without spin–orbit coupling, which is strong on Rh, and can change which is lowest.", "r²SCAN+U can choose the wrong magnetic order, or give one to a crystal that really has none."], "caution": "Some of these results are doubtful; see the notes after them.", "structure": {"cell": {"a": 4.55, "c": 9.236}, "sites": [["Mn", "2a", 0, 0, 0], ["Rh", "2a", 0, 0, 0.3339], ["Sn", "2a", 0, 0, 0.6655], ["O", "4c", 0.1846, 0.1846, 0.1598], ["O", "4c", 0.1963, 0.1963, 0.8403], ["O", "4c", 0.2034, 0.2034, 0.4967]], "relaxed_in": "r²SCAN+U (U = 1.7 eV on Mn)", "before_relaxation": {"source": "a calculated one from the Alexandria database", "space_group": "P4_2nm", "cell": {"a": 4.629, "c": 9.417}, "sites": [["Mn", "2a", 0, 0, 0], ["Rh", "2a", 0, 0, 0.3343], ["Sn", "2a", 0, 0, 0.6666], ["O", "4c", 0.1847, 0.1847, 0.1627], ["O", "4c", 0.1971, 0.1971, 0.8398], ["O", "4c", 0.2003, 0.2003, 0.4966]]}}, "values": {"formation_energy_eV_per_atom": -1.544, "energy_above_hull_meV_per_atom": 80, "band_gap_eV": 0.21, "gap_is_direct": false, "least_direct_gap_eV": 0.24, "density_g_per_cm3": 6.47, "volume_Å3_per_atom": 10.62, "magnetic_order": "ferrimagnetic", "kind_of_order_is_decided_in_this_method": true, "net_moment_μB_per_formula_unit": 2.0, "formation_energy_with_spin_orbit_eV_per_atom": -1.543, "band_gap_with_spin_orbit_eV": 0.21, "dimensions_of_bonding": 3, "is_polar": true, "nearest_neighbours_Å": {"Mn–O": 1.89, "Rh–O": 1.95, "Sn–O": 2.03}, "neighbours": {"Mn": "6 O (2 at 1.89, 2 at 1.91 and 2 at 1.94 Å) [MnO₆ octahedron, angles 78 to 101°]", "Rh": "6 O (2 at 1.95, 2 at 1.99 and 2 at 2.00 Å) [RhO₆ octahedron, angles 73 to 103°]", "Sn": "6 O (2 at 2.03, 2 at 2.04 and 2 at 2.05 Å) [SnO₆ octahedron, angles 76 to 102°]", "O1": "1 Mn at 1.89 Å, 1 Rh at 2.00 Å and 1 Sn at 2.03 Å", "O2": "1 Mn at 1.94 Å, 1 Rh at 1.95 Å and 1 Sn at 2.05 Å", "O3": "1 Mn at 1.91 Å, 1 Rh at 1.99 Å and 1 Sn at 2.04 Å"}, "shortest_distances_of_other_pairs_Å": {"Rh–Sn": 3.06, "Mn–Rh": 3.08, "Mn–Sn": 3.09}, "lowest_mixture_of_other_formulas": [{"formula": "MnSnO4", "space_group": "Pbcn", "share_of_atoms": 0.667, "formation_energy_eV_per_atom": -1.909, "structure_is_from": "our own calculations"}, {"formula": "RhO2", "space_group": "P4_2/mnm", "share_of_atoms": 0.333, "formation_energy_eV_per_atom": -1.055, "structure_is_from": "the Materials Project"}], "energy_above_that_mixture_meV_per_atom": 80}, "notes_on_the_results": {"notes": ["Through its 6 O, Mn shares edges with 1 Rh and 1 Sn, and corners with 4 Rh and 4 Sn. Through its 6 O, Rh shares edges with 1 Mn and 1 Sn, and corners with 4 Mn and 4 Sn. Through its 6 O, Sn shares edges with 1 Mn and 1 Rh, and corners with 4 Mn and 4 Rh.", "The formation energy is relative to Mn's fitted energy, fcc Rh, grey Sn and O₂'s fitted energy.", "Occupations of the d shells' natural orbitals, out of 1 for each spin, with U = 1.7 eV on Mn: Mn, majority 0.99 × 3, 0.50, 0.49 and minority 0.31, 0.30, 0.15, 0.13, 0.07.", "The electrons with a U may settle in several states, and this is the lowest that a search found in this cell.", "The band gap is indirect, from Γ to a point near k = (0.36, 0, 0). Both edges of the gap belong to the majority spin. The least direct gap within one spin lies at a point near k = (0.25, 0, 0). Here k is in the reciprocal axes of the conventional cell.", "Spin–orbit coupling changes the gap by at most a third, and on average narrows the direct gaps by under a third of the least one, so the bands are taken not to be inverted by it.", "The crystal has moments on Rh, which has no U, and in our tests on such compounds so narrow a gap in r²SCAN+U was typically a seventh of HSE06's."]}, "run_times": {"relaxation_and_ground_state": ["The learned potential PET-OMat, first guess at the structure, which DFT may not use (18 atoms): 12 s on 4 vCPUs (AMD EPYC).", "r²SCAN+U single point, 20 runs (18 atoms): from 13 s (32 k-points, spin-polarised, light settings) to 61 s (200 k-points, spin-polarised) on 4 vCPUs (AMD EPYC), summing to 9.6 min.", "r²SCAN+U single point, 18 runs (spin-polarised): from 13 s (18 atoms, 150 k-points, light settings) to 34 s (36 atoms, 72 k-points, light settings) on 16 vCPUs (AMD EPYC), summing to 6.6 min.", "r²SCAN+U search for the lowest filling of the orbitals, 2 runs (18 atoms, 16 k-points, spin-polarised, light settings): 14 to 22 s each on 4 vCPUs (AMD EPYC).", "r²SCAN+U relaxation, 3 runs (spin-polarised): from 18 s (18 atoms, 100 k-points, 5 steps) to 62 s (36 atoms, 75 k-points, 5 steps) on 16 vCPUs (AMD EPYC), summing to 1.9 min.", "r²SCAN+U single point with band energies, 3 runs (18 atoms, 200 k-points, spin-polarised): from 16 s (bands at 28 k-points) to 24 s (bands at 73 k-points) on 16 vCPUs (AMD EPYC), summing to 59 s.", "r²SCAN+U single point with band energies (18 atoms, 64 k-points, bands at 14 k-points, spin-polarised): 31 s on 4 vCPUs (AMD EPYC).", "r²SCAN+U+SOC single point with band energies, 2 runs (18 atoms, 64 k-points): 1.7 min (bands at 14 k-points) and 4.5 min (with a search for the band edges over many further k-points) on 16 vCPUs (AMD EPYC).", "Together these used 4.9 vCPU-hours."]}}